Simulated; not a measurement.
{"film": "Al3Sc", "face": "Al₃Sc(111)", "precursor": "Sc(MeCp)3", "co_reactants": ["AlH(CH3)2"], "abbreviations": {"MeCpH": "1-methylcyclopentadiene, C6H8", "MeCp": "methylcyclopentadienyl, C6H7"}, "about": "A calculated cycle of thermal atomic layer deposition (ALD), in growth on one face of the film itself, so it says nothing of nucleation on another material. Its values are calculated, and use a measurement only where they say so. The precursor and the process may never have been tried, and volatility wasn't calculated. * marks an adsorbed species, (g) a gas and (s) a solid. Formulas show which atoms are joined, and no multiple bonds.", "caveat": "In rev-vdW-DF2's tests of this slab with Cl, CO and an adatom, a finer k-mesh than the energies' moved an energy of adsorption by up to 0.03 eV (2.3%), a wider cell (where the site was the same) by 0.04 eV (2.8%), and more held layers by 0.11 eV (7.6%), where the percentages are of those energies' mean size.", "series": ["Thermal ALD on Al₃Sc(111) with AlH(CH3)2, in which the metal's precursor changes", "Thermal ALD on Al₃Sc(111) from Sc(MeCp)3, in which the co-reactant changes", "Thermal ALD from Sc(MeCp)3 and AlH(CH3)2, in which the film or its face changes"], "conditions": "Sc(MeCp)3 at 10 Pa for 2 s, then AlH(CH3)2 at 100 Pa for 10 s, each followed by 5 s in vacuum. Single AlH(CH3)2 units are in equilibrium with larger molecules, which are taken to land as such units with no barrier.", "method": {"slab": "The slab was cut from the crystal at rev-vdW-DF2's lattice (a = 4.094 Å), and is 7.3 Å thick, with its lowest 50% of atoms held and Al and Sc outermost. In rev-vdW-DF2 it had the lowest surface energy of 9 endings of 5 low-index faces that aren't polar, each in its smallest cell, at chemical potentials midway between those of the film's equilibria with its two neighbouring solids.", "dft": "Plane-wave PAW DFT in our DFT code. Each adsorbed fragment and each step was calculated alone on a slab about 11 to 14 Å wide. Learned potentials proposed poses and paths, and rev-vdW-DF2 gave the structures and the adsorbates' harmonic vibrations. r²SCAN+rVV10, optB88-vdW and RPBE are single points on those. optB88-vdW is close kin to rev-vdW-DF2, so their agreement shows little. RPBE has no dispersion, and can leave a molecule unbound on those structures, which acts as a false barrier to its landing, so its kinetics means little for bulky precursors.", "network": "The steps were listed by rule: the loss of each ligand, the scissions of small fragments, chosen transfers of H and of ligands, and the ways to volatile products. A step outside that list may be faster. A metal complex or silane that any of our cycles doses is taken only in the pose in which it lands, even where a step makes it on the face. Some have a form that is lower by 0.2 to about 2 eV, so such a step can be far too slow. A larger ligand breaks down only by the one or two routes that a rough search with the learned potential PET-MAD found easiest, and takes H in one order. That choice matters: for one Ru precursor, adding other cycles' carbon fragments cut the growth 7 to 600 times, and the precursor's own deposition thousands of times. The co-reactant by itself runs on all this cycle's steps, which depend on the precursor's ligands, so its own deposit, and whether growth counts as self-limited, can differ greatly between cycles on one face.", "rates": "Harmonic transition-state theory, on the adsorbates' own modes less a saddle's lowest, with those under 50 cm⁻¹ raised to that, and ideal gases with their full entropy. There's no tunnelling, and equivalent paths count once. Diffusion and a molecule's landing in its adsorbed state are assumed to have no barrier. An atom joins or leaves a solid, with no barrier, as a bare adatom. On a flat face a lone one usually lies well above the solid, so the last ligand may leave more easily at a real step or island. A metal atom can also do so with one of the face's O, as at a kink, and in a further run with one halogen. Either can give etching, which may or may not be real. Where DFT's layers of a compound film's own elements, or of Al or Zn, gather into islands, atoms also pass straight between those and the solids, which can speed etching as well as growth, though a step's values are a lone adatom's. Other atoms first have to leave theirs.", "simulation": "Our own mean-field rate equations, with 15 sites a nm² and nothing fitted to measurements, ran from the clean face for up to 100 cycles. Residues can go on building up for thousands, so even a growth that isn't marked as still changing may later fall, or stop. By-products never return, one with a metal, Si or B but no C or H leaves no faster than its vapour pressure in that functional allows (where it isn't also a reactant, and the calculated solids and 100 Pa of O2 can make it up; RPBE's is often many powers of ten above the others', and can give false etching), and the face keeps its structure. In a cycle, residues stay on top and block the face, and a solid that their chemical potentials favour is only noted. The precursor was also run by itself, on the steps that all its cycles on this face share, and once more with its metal's carbides, nitrides, oxides and phosphides free to grow and one atomic layer of the film within reach. Any carbon of its own can also become graphite, with no barrier, in a third such run, and in no other. In those three its own O, and its N except on a nitride, are crowded as its other fragments are. No other solid has a surface of its own, so the model can miss the growth of an oxide that ends a real window. The cycles ended sooner only where they repeated exactly, or were very slow to integrate. Any others are marked as still changing if their deposit varied by over 5% plus 0.005 atoms a nm² in the last 30, unless they swing. A swing's mean can depend on the time steps. The metal and each calculated compound of the film's two elements can grow, with no barrier to nucleation or to mixing, though a bare metal atom reaches a compound only through its pure solid, and one atomic layer of the earlier film can react in each cycle, or in the whole of a reactant's run by itself. Many windows rest on that depth. Bare foreign adatoms that are under 1e-20 a site name no solid, unless the face also holds islands of them, or bare carbon chains.", "crowding": "A fragment's binding weakens as in DFT's layers of it, or of one with the same two or more atoms other than H, and steeply beyond the densest, which a small cell can make too sharp for a large ligand. Any other, and NH3, is raised by the layer's spreading pressure times its van der Waals footprint, and if it's volatile by at most its binding. Any attraction in DFT's layers is left out, unless single atoms gather into islands. A gas with a calculated vapour pressure counts as volatile above 1e-4 Pa, a sharp switch that can itself start or stop the growth. Only this cycle's own layers lend their curves, so another cycle on this face may crowd the same fragment differently. A molecule that may lie on top of the layer takes almost no room, so one that evaporates slowly can pile up past a layer. A metal complex's saddle is raised as its reactants are, and any other by the mean of its two sides. There are no hydrogen bonds between unlike species, so NH3 and H2O are hindered too much. In 5678 of our rev-vdW-DF2 calculations of a fragment or a saddle in a layer of another, made after this rule was chosen, the mean rise was 0.52 eV, and 0.80 eV by this rule, whose mean error was 0.50 eV (77% of the rises' mean size). 40% of those layers were of O, CO, Cl or F, and 75% on pure metals. A full layer can jam, since a step's products need their whole size in it, which can give a false lack of growth. Growth can be very sensitive to those sizes: making one residue 7% smaller cut one cycle's a hundredfold, and giving fragments that differ only in H their own sizes, in place of one, moved some onsets by over 200 K, in several functionals alike. The model also assumes that H crowds only H, that bare metal atoms crowd only each other, that a co-reactant's own O, N, halogen, Si, B, Al or Zn species crowd only each other (but for O beside a halide or oxide precursor), and that all the rest crowd each other. In DFT's layers those groups do crowd each other. The assumption stands in for a real layer's defects and for reactions on top of it, so the groups' amounts can add up to more than a real face holds. One further run has a single group. Where a layer was calculated in two cells, and its lone fragment binds more strongly in the wider one than in the narrower, that gain is left out, as is any smaller repulsion."}, "checks_against_measurements": ["This model missed our pass mark against published processes (70% of each outcome right, and temperatures within 50 K, better than guessing their median and 75% in order). So did an earlier version, whose cases guided its changes. It ran at its own doses, on flat faces, and is fitted to no case, but wasn't built blind to any. Growth counted, self-limited or not, at any temperature that the paper tried, unless one foreign solid stayed favoured. The figures are rev-vdW-DF2's. Its new cases are too few for a pass. Of 6 processes that grew the metal, it grew it in 3, but all of those are just old cases with one more dose. In 6 that grew an oxide or a nitride, it grew no metal, but nothing else either. For 7 precursors, its temperatures of decomposition were a mean 219 K from the published ones (42% of the absolute temperature; +162 K with its sign), or 120 K (23%; +40 K) if their carbon can become graphite, against 85 K for guessing their median. Many of the published ones are only upper bounds, and one is disputed. On the old cases, which are no test of the changes, it grew the metal in 19 of the 24 that did (RPBE in 4, and rev-vdW-DF2 in 2 if every adsorbate crowds every other), and wrongly in 3 of the 11 that didn't. It was off by 78 K (16%; +58 K) in 18 lowest reported temperatures of growth, against 47 K for guessing, and by 267 K (50%; +255 K) in 8 of decomposition, or 126 K (24%; +37 K) with graphite, against 86 K. Temperatures outside 50 to 650 °C count as those ends, and without graphite 9 of the 15 precursors didn't decompose below 650 °C. Most of the processes that grew the metal burn the ligands of Ru, Rh or Ir, and none confirms the model's growth from a chloride, or of a silicide or an aluminide.", "Against the tabulated enthalpies of 26 whole reactions of 12 precursors (halides, carbonyls and RuO₄), for each molecule of precursor, the mean absolute error was 1.57 eV (47% of the mean size) in rev-vdW-DF2, 1.59 (47%) in r²SCAN+rVV10, 1.94 (57%) in optB88-vdW and 1.76 (52%) in RPBE. Every one was too far uphill in every method, so the methods' spread doesn't show this error. VASP repeated three of them in all but RPBE, and was a further 0.05 to 0.36 eV uphill (2% to 13% of the error). In rev-vdW-DF2, 93 differences between them of over 0.3 eV (5.1 on average) were 15% off, and 95% had the right sign. So rev-vdW-DF2 missed our pass mark (0.5 eV and 15%). For 3 that burn two precursors' ligands, the mean absolute error was 5.53 eV (8.9% of the mean size) in rev-vdW-DF2, 4.46 (7.1%) in r²SCAN+rVV10, 5.67 (9.1%) in optB88-vdW and 4.88 (7.8%) in RPBE. So rev-vdW-DF2 missed our pass mark (the same).", "Against 15 barriers of small molecules on Ru, Rh, Ir and NiAl, derived from measurements (three are those of functionals that match molecular beams, one of them RPBE), the mean absolute error was 0.41 eV (46% of the mean size) in rev-vdW-DF2, 0.50 (55%) in r²SCAN+rVV10, 0.35 (39%) in optB88-vdW and 0.16 (18%) in RPBE. On average rev-vdW-DF2 put the 7 from the gas 0.56 eV (77%) too low, the 5 splittings on the surface 0.29 eV (31%) too low and the 3 recombinations 0.28 eV (22%) too high. In rev-vdW-DF2, 29 differences between them of over 0.2 eV (0.87 on average) were 58% off, and 86% had the right sign. So rev-vdW-DF2 missed our pass mark (0.2 eV and 25%, with differences under 50% off and 85% right in sign). RPBE met it. Trends between faces are barely tested. No measured case had a halogen, a precursor or a large ligand, or was on Mo or a silicide.", "Against 9 binding energies of H, O and small molecules on Ru, Rh and Ir, derived from measurements, the mean absolute error was 0.33 eV (29% of the mean size) in rev-vdW-DF2, 0.49 (43%) in r²SCAN+rVV10, 0.33 (29%) in optB88-vdW and 0.29 (25%) in RPBE. In rev-vdW-DF2, all of them were too strong. RPBE's error is mostly that of NH₃ and two alkanes, which it binds too weakly or not at all. In rev-vdW-DF2, 7 differences between them of over 0.2 eV (0.61 on average) were 25% off, and 100% had the right sign. So rev-vdW-DF2 missed our pass mark (0.2 eV and 25%, with differences under 50% off and 85% right in sign). Trends between faces are barely tested. No measured case had a halogen, a precursor or a large ligand, or was on Mo or a compound."], "this_network": {"fragments": 60, "steps": {"with a saddle": 78, "with no saddle on their lowest proposed path": 2, "with an estimated top": 3}, "layers": 10}, "how_steps_are_given": "Each functional's list is the reaction energy and the barrier (electronic, in eV), and log10 of the rate constant per second at 200, 300 and 400 °C. All are for the bare face, and count from reactants that lie apart, so crowding changes them. A rate is the constant times each reactant's coverage, and a landing's is for one site at its dose's pressure. The bonds and the prefactor are rev-vdW-DF2's, and the prefactor goes with the electronic barrier at 300 °C. The lists of fastest steps rank only scissions, chosen transfers and desorption, and not additions or most other reverse steps, which may be faster.", "cycle": {"simulation": "rev-vdW-DF2's at 400 °C", "outcome": "the cycles deposit an excess of the co-reactant's metal, with solid C favoured; the co-reactant by itself, from the clean face, goes on depositing its own metal", "route": "A closed route for one unit of film, which doesn't run at any useful rate. It's pieced together from the commonest steps in any of that simulation's cycles, with a preference for taking up a co-reactant and for ordinary by-products.", "net": {"reaction": "Sc(MeCp)3(g) + 9/4 [AlH(CH3)2]2(g) → Al3Sc(s) + 3/2 Al(CH3)3(g) + 3 cyclo[C(CH2)CHCHCHCH](g) + 3/2 H2(g) + 9/2 CH4(g)", "electronic energy, and free energy at 200, 300 and 400 °C with each gas at 1 bar, in eV": {"rev-vdW-DF2": [3.84, -0.85, -1.76, -2.66], "r²SCAN+rVV10": [4.49, -0.2, -1.12, -2.02], "optB88-vdW": [4.39, -0.3, -1.22, -2.12], "RPBE": [2.37, -2.32, -3.24, -4.14]}, "agreement": "The functionals agree on the sign at 300 °C, where they differ by up to 2.12 eV, or 116% of its mean size.", "by_other_methods": {"about": "Enthalpy at 298 K, partly from measurement. The gases and the solid's free atoms are in each method, in Gaussians, with rev-vdW-DF2's vibrations. The atoms condense by their elements' measured enthalpies of sublimation (CRC Handbook, 2000), and a compound forms from its elements in rev-vdW-DF2. It has no spin–orbit coupling, whose lowering of a heavy atom would put deposition further downhill. No rate or simulation uses it. Against the tabulated enthalpies of 12 reductions of gaseous halides and oxides by H₂, the mean absolute error was 0.46 eV (20% of the mean size) in ωB97M-V, 0.55 (23%) in ωB97M(2) and 0.35 (15%) in CCSD(T). So ωB97M-V missed our pass mark (0.5 eV and 15%). On the 26 reactions by which the slabs' methods were checked, the mean absolute error was 0.72 eV (21% of the mean size) in ωB97M-V, 0.85 (25%) in ωB97M(2) and 0.32 (9.4%) in CCSD(T). On the 3 that burn ligands, the mean absolute error was 1.68 eV (2.7% of the mean size) in ωB97M-V, 1.68 (2.7%) in ωB97M(2) and 0.32 (2.1%) in CCSD(T) (on the 1 that gave a value). No scored case had Rh or Ir.", "enthalpy_at_25_°C_eV": {"CCSD(T)": 4.15, "ωB97M-V": 4.3, "ωB97M(2)": 4.32}}}, "doses": [{"dose": "Sc(MeCp)3", "sum": "Sc(MeCp)3(g) + 3 Al* → Al3Sc(s) + 3 cyclo[C(CH2)CHCHCHCH](g) + 3/2 H2(g)", "steps": [{"step": "Sc(MeCp)3(g) → Sc(MeCp)3*", "rev-vdW-DF2": [-1.63, 0.0, 3.7, 3.6, 3.6], "r²SCAN+rVV10": [-1.64, 0.0, 3.7, 3.6, 3.6], "optB88-vdW": [-1.71, 0.0, 3.7, 3.6, 3.6], "RPBE": [-0.14, 0.0, -1.6, -1.6, -1.7]}, {"step": "Sc(MeCp)3* → Sc(MeCp)2* + (MeCp)*", "note": "Its top isn't a converged saddle, but is held where a learned potential's was.", "rev-vdW-DF2": [-0.78, 4.6, 6.0, 7.0], "r²SCAN+rVV10": [-0.76, 0.86, 3.9, 5.4, 6.4], "optB88-vdW": [-0.67, 0.84, 4.1, 5.6, 6.6], "RPBE": [-0.15, 1.33, -1.2, 1.2, 2.9], "log10_prefactor": 12.9}, {"step": "Sc(MeCp)2* → Sc(MeCp)* + (MeCp)*", "note": "Its top is the highest of several saddles.", "rev-vdW-DF2": [-0.1, 0.54, 7.4, 8.4, 9.2], "r²SCAN+rVV10": [-0.1, 0.64, 6.4, 7.6, 8.4], "optB88-vdW": [-0.07, 0.54, 7.5, 8.5, 9.2], "RPBE": [-0.3, 0.35, 9.4, 10.1, 10.6], "bonds_at_the_saddle": "Sc–C 4.23 Å", "log10_prefactor": 13.2}, {"step": "Sc(MeCp)* → Sc(cyclo[C(CH2)CHCHCHCH])* + H*", "rev-vdW-DF2": [0.21, 1.0, 3.6, 5.2, 6.4], "r²SCAN+rVV10": [0.19, 1.09, 2.7, 4.5, 5.7], "optB88-vdW": [0.23, 1.03, 3.3, 4.9, 6.1], "RPBE": [0.54, 1.14, 2.1, 4.0, 5.3], "bonds_at_the_saddle": "C–H 1.75 Å", "log10_prefactor": 14.0}, {"step": "Sc(cyclo[C(CH2)CHCHCHCH])* → Sc* + cyclo[C(CH2)CHCHCHCH]*", "note": "Its top is the highest of several saddles.", "rev-vdW-DF2": [1.16, 1.93, -7.4, -3.8, -1.3], "r²SCAN+rVV10": [1.39, 2.31, -11.5, -7.2, -4.2], "optB88-vdW": [1.19, 1.94, -7.6, -4.0, -1.4], "RPBE": [1.44, 2.21, -10.5, -6.3, -3.4], "bonds_at_the_saddle": "Sc–C 4.13 Å", "log10_prefactor": 13.1}, {"step": "(MeCp)* → cyclo[C(CH2)CHCHCHCH]* + H*", "times": "2", "rev-vdW-DF2": [0.07, 1.32, 0.5, 2.6, 4.2], "r²SCAN+rVV10": [0.02, 1.33, 0.4, 2.5, 4.1], "optB88-vdW": [0.08, 1.35, 0.2, 2.4, 3.9], "RPBE": [0.29, 1.45, -1.0, 1.4, 3.2], "bonds_at_the_saddle": "C–H 1.65 Å", "log10_prefactor": 14.2}, {"step": "cyclo[C(CH2)CHCHCHCH]* → cyclo[C(CH2)CHCHCHCH](g)", "times": "3", "rev-vdW-DF2": [2.49, 2.49, -7.9, -3.4, -0.3], "r²SCAN+rVV10": [2.62, 2.62, -9.3, -4.6, -1.3], "optB88-vdW": [2.45, 2.45, -7.4, -3.0, 0.0], "RPBE": [1.2, 1.2, 5.8, 7.9, 9.3], "log10_prefactor": 18.5}, {"step": "2 H* → H2*", "times": "3/2", "note": "Its top is the highest of several saddles.", "rev-vdW-DF2": [0.59, 1.05, 2.3, 4.3, 5.6], "r²SCAN+rVV10": [0.71, 1.14, 1.3, 3.5, 4.9], "optB88-vdW": [0.6, 1.1, 1.8, 3.8, 5.2], "RPBE": [0.52, 1.03, 2.5, 4.4, 5.8], "bonds_at_the_saddle": "H–H 1.01 Å", "log10_prefactor": 13.5}, {"step": "H2* → H2(g)", "times": "3/2", "rev-vdW-DF2": [0.28, 0.28, 11.8, 12.1, 12.3], "r²SCAN+rVV10": [0.3, 0.3, 11.5, 11.9, 12.2], "optB88-vdW": [0.27, 0.27, 11.9, 12.2, 12.4], "RPBE": [0.09, 0.09, 13.0, 13.1, 13.1], "log10_prefactor": 14.6}, {"step": "Sc* → Sc(s)", "reaction_energy_eV": {"rev-vdW-DF2": -0.43, "r²SCAN+rVV10": -0.4, "optB88-vdW": -0.45, "RPBE": -0.41}}, {"step": "Sc(s) + Al* → ScAl(s)", "reaction_energy_eV": {"rev-vdW-DF2": -1.0, "r²SCAN+rVV10": -1.02, "optB88-vdW": -0.94, "RPBE": -0.97}}, {"step": "1/2 ScAl(s) + Al* → 1/2 Al3Sc(s)", "times": "2", "reaction_energy_eV": {"rev-vdW-DF2": -0.53, "r²SCAN+rVV10": -0.54, "optB88-vdW": -0.47, "RPBE": -0.54}}]}, {"dose": "AlH(CH3)2", "sum": "9/4 [AlH(CH3)2]2(g) → 3/2 Al(CH3)3(g) + 3 Al* + 9/2 CH4(g)", "steps": [{"step": "[AlH(CH3)2]2(g) → 2 AlH(CH3)2*", "times": "9/4", "rev-vdW-DF2": [-1.7, 0.0, 4.8, 4.4, 2.9], "r²SCAN+rVV10": [-1.87, 0.0, 4.9, 4.8, 4.2], "optB88-vdW": [-1.62, 0.0, 4.8, 4.5, 3.1], "RPBE": [-0.42, 0.0, 4.7, 2.9, 0.8]}, {"step": "AlH(CH3)2* → Al(CH3)2* + H*", "times": "3/2", "rev-vdW-DF2": [-0.3, 0.0, 12.9, 12.8, 12.8], "r²SCAN+rVV10": [-0.33, 0.0, 12.9, 12.8, 12.8], "optB88-vdW": [-0.31, 0.01, 12.8, 12.8, 12.8], "RPBE": [-0.32, 0.0, 12.9, 12.8, 12.8], "bonds_at_the_saddle": "Al–H 2.07 Å", "log10_prefactor": 12.8}, {"step": "AlH(CH3)2* → AlH(CH3)* + CH3*", "times": "3", "rev-vdW-DF2": [-0.2, 0.45, 7.7, 8.6, 9.2], "r²SCAN+rVV10": [-0.18, 0.53, 6.8, 7.9, 8.6], "optB88-vdW": [-0.2, 0.42, 8.0, 8.8, 9.4], "RPBE": [-0.15, 0.44, 7.8, 8.7, 9.3], "bonds_at_the_saddle": "Al–C 2.63 Å", "log10_prefactor": 12.5}, {"step": "AlH(CH3)* → Al(CH3)* + H*", "times": "3", "note": "Its lowest proposed path had no saddle. Any further barrier is the height of a pose on that path over the lowest one.", "rev-vdW-DF2": [-0.04, 0.4, 9.5, 10.2, 10.8], "r²SCAN+rVV10": [-0.17, 0.31, 10.4, 11.0, 11.4], "optB88-vdW": [-0.02, 0.42, 9.2, 10.0, 10.6], "RPBE": [-0.08, 0.37, 9.7, 10.4, 10.9], "log10_prefactor": 13.7}, {"step": "Al(CH3)* → Al* + CH3*", "times": "3", "rev-vdW-DF2": [0.27, 1.21, 1.0, 3.1, 4.7], "r²SCAN+rVV10": [0.29, 1.36, -0.7, 1.8, 3.5], "optB88-vdW": [0.29, 1.19, 1.2, 3.3, 4.8], "RPBE": [0.53, 1.39, -0.9, 1.6, 3.3], "bonds_at_the_saddle": "Al–C 3.01 Å", "log10_prefactor": 13.8}, {"step": "Al(CH3)2* + CH3* → Al(CH3)3*", "times": "3/2", "rev-vdW-DF2": [0.35, 0.57, 6.4, 7.5, 8.2], "r²SCAN+rVV10": [0.42, 0.58, 6.3, 7.3, 8.1], "optB88-vdW": [0.3, 0.56, 6.6, 7.6, 8.3], "RPBE": [0.28, 0.58, 6.3, 7.4, 8.1], "bonds_at_the_saddle": "Al–C 2.40 Å", "log10_prefactor": 12.5}, {"step": "Al(CH3)3* → Al(CH3)3(g)", "times": "3/2", "rev-vdW-DF2": [1.07, 1.07, 6.8, 8.6, 9.9], "r²SCAN+rVV10": [1.15, 1.15, 5.9, 7.9, 9.3], "optB88-vdW": [1.11, 1.11, 6.4, 8.3, 9.6], "RPBE": [0.2, 0.2, 13.0, 13.1, 13.1], "log10_prefactor": 18.1}, {"step": "CH3* + H* → CH4*", "times": "9/2", "rev-vdW-DF2": [-0.04, 1.33, 0.3, 2.8, 4.5], "r²SCAN+rVV10": [0.02, 1.48, -1.3, 1.5, 3.4], "optB88-vdW": [-0.05, 1.33, 0.3, 2.7, 4.5], "RPBE": [-0.32, 1.24, 1.3, 3.6, 5.2], "bonds_at_the_saddle": "C–H 1.77 Å", "log10_prefactor": 14.5}, {"step": "CH4* → CH4(g)", "times": "9/2", "rev-vdW-DF2": [0.19, 0.19, 11.5, 11.7, 11.8], "r²SCAN+rVV10": [0.2, 0.2, 11.3, 11.5, 11.7], "optB88-vdW": [0.21, 0.21, 11.3, 11.5, 11.6], "RPBE": [-0.1, 0.0, 13.0, 13.1, 13.1], "log10_prefactor": 13.3}]}]}, "competing_reactions": {"fastest_steps_of_each_reactant_and_ligand": {"Sc(MeCp)3*": [{"step": "Sc(MeCp)3* → Sc(MeCp)2* + (MeCp)*", "values": "as above"}, {"step": "Sc(MeCp)3* → Sc(MeCp)3(g)", "rev-vdW-DF2": [1.63, 1.63, 2.3, 5.2, 7.2], "r²SCAN+rVV10": [1.64, 1.64, 2.2, 5.1, 7.1], "optB88-vdW": [1.71, 1.71, 1.5, 4.5, 6.7], "RPBE": [0.14, 0.14, 13.0, 13.1, 13.1], "log10_prefactor": 19.5}, {"step": "Sc(MeCp)3* → Sc(cyclo[C(CH2)CHCHCHCH])(MeCp)2* + H*", "rev-vdW-DF2": [-0.34, 1.21, 2.1, 4.1, 5.5], "r²SCAN+rVV10": [-0.32, 1.26, 1.5, 3.6, 5.0], "optB88-vdW": [-0.29, 1.23, 1.9, 3.9, 5.3], "RPBE": [0.68, 1.27, 1.4, 3.5, 5.0], "bonds_at_the_saddle": "C–H 1.68 Å", "log10_prefactor": 14.7}], "AlH(CH3)2*": [{"step": "AlH(CH3)2* → Al(CH3)2* + H*", "values": "as above"}, {"step": "AlH(CH3)2* → AlH(CH3)* + CH3*", "values": "as above"}, {"step": "AlH(CH3)2* → AlH(CH3)2(g)", "rev-vdW-DF2": [1.62, 1.62, 0.7, 3.6, 5.6], "r²SCAN+rVV10": [1.81, 1.81, -1.2, 2.0, 4.2], "optB88-vdW": [1.59, 1.59, 1.1, 3.9, 5.8], "RPBE": [0.89, 0.89, 8.6, 10.1, 11.1], "log10_prefactor": 17.9}], "(MeCp)*": [{"step": "(MeCp)* → cyclo[C(CH2)CHCHCHCH]* + H*", "values": "as above"}], "CH3*": [{"step": "CH3* → CH2* + H*", "rev-vdW-DF2": [-0.32, 0.99, 3.8, 5.4, 6.5], "r²SCAN+rVV10": [-0.38, 1.02, 3.5, 5.1, 6.3], "optB88-vdW": [-0.34, 1.04, 3.2, 4.9, 6.1], "RPBE": [-0.17, 1.11, 2.5, 4.3, 5.6], "bonds_at_the_saddle": "C–H 1.59 Å", "log10_prefactor": 14.1}, {"step": "CH3* → CH3(g)", "rev-vdW-DF2": [2.17, 2.17, -5.7, -1.9, 0.8], "r²SCAN+rVV10": [2.07, 2.07, -4.6, -1.0, 1.6], "optB88-vdW": [2.15, 2.15, -5.4, -1.6, 1.0], "RPBE": [1.66, 1.66, -0.2, 2.7, 4.6], "log10_prefactor": 17.2}]}, "the_precursor_alone": {"about": "One dose and purge of the precursor on the clean face at 400 °C, in rev-vdW-DF2's simulation.", "gases_given_off_less_taken_up_per_nm2": {"H2(g)": 5.8, "Sc(MeCp)3(g)": -0.82, "cyclo[C(CH2)CHCHCHCH](g)": 0.33}, "left_on_each_nm2": {"C2*": 3.8, "C*": 1.7, "Sc(cyclo[C(CH2)CHCHCHCH])*": 0.57, "Al*": 0.16}, "one_of_its_routes": "Sc(MeCp)3(g) → Sc(cyclo[C(CH2)CHCHCHCH])* + 2 cyclo[C(CH2)CHCHCHCH](g) + 3/2 H2(g)", "steps": [{"step": "Sc(MeCp)3(g) → Sc(MeCp)3*", "values": "as above"}, {"step": "Sc(MeCp)3* → Sc(MeCp)2* + (MeCp)*", "values": "as above"}, {"step": "Sc(MeCp)2* → Sc(MeCp)* + (MeCp)*", "values": "as above"}, {"step": "Sc(MeCp)* → Sc(cyclo[C(CH2)CHCHCHCH])* + H*", "values": "as above"}, {"step": "(MeCp)* → cyclo[C(CH2)CHCHCHCH]* + H*", "times": "2", "values": "as above"}, {"step": "cyclo[C(CH2)CHCHCHCH]* → cyclo[C(CH2)CHCHCHCH](g)", "times": "2", "values": "as above"}, {"step": "2 H* → H2*", "times": "3/2", "values": "as above"}, {"step": "H2* → H2(g)", "times": "3/2", "values": "as above"}]}, "by_thermodynamics": {"about": "Each reactant's most favourable overall reaction by itself or with the film, whatever its rate, among the calculated solids and this network's gases, by rev-vdW-DF2's free energy at 300 °C.", "Sc(MeCp)3": {"reaction": "8 Al3Sc(s) + Sc(MeCp)3(g) → 6 Al4C3(s) + 9 ScH2(s) + 3/2 H2(g)", "electronic energy, and free energy at 200, 300 and 400 °C with each gas at 1 bar, in eV": {"rev-vdW-DF2": [-10.09, -10.74, -10.38, -10.03], "r²SCAN+rVV10": [-12.29, -12.94, -12.57, -12.22], "optB88-vdW": [-13.68, -14.34, -13.97, -13.62], "RPBE": [-1.08, -1.73, -1.36, -1.01]}, "agreement": "The functionals agree on the sign at 300 °C, where they differ by up to 12.61 eV, or 132% of its mean size."}, "AlH(CH3)2": {"reaction": "5/9 Al3Sc(s) + AlH(CH3)2(g) → 2/3 Al4C3(s) + 5/9 ScH2(s) + 53/18 H2(g)", "electronic energy, and free energy at 200, 300 and 400 °C with each gas at 1 bar, in eV": {"rev-vdW-DF2": [-1.8, -1.91, -2.03], "r²SCAN+rVV10": [-0.9, -1.91, -2.02, -2.13], "optB88-vdW": [-1.01, -2.03, -2.14, -2.25], "RPBE": [0.39, -0.63, -0.74, -0.85]}}}, "decomposition_in_the_gas": {"method": "Single points in Gaussian bases in our DFT code, on PBE0-D3(BJ) structures, for the single steps that a search with the learned potential OrbMol-v2 found likeliest. Saddles have transition-state theory's rates, and bonds that break without one a ceiling, from rejoining at every collision. The rates are for 10 Pa of the vapour in 100 Pa of N2, and are forward ones alone, so less is lost where the products rejoin. Surfaces, chains and routes of several steps aren't counted, and can be far faster. Against 5 measured rates of silanes' and aluminium alkyls' eliminations at high pressure, the rates were off by a mean factor of 18.1 in ωB97M-V, 19.8 in PBE0-D3(BJ) and 86.0 in r²SCAN-D4. As free-energy barriers, in ωB97M-V, 8 differences between them of over 0.2 eV (0.68 on average) were 29% off, and 100% had the right sign. So ωB97M-V missed our pass mark (tenfold, with differences under 50% off and 85% right in sign). No transition metal's rate was checked, nor the slowing at low pressure. These rates aren't in the simulation.", "Sc(MeCp)3": {"fastest_at_400_°C": "Sc(MeCp)3 → Sc(MeCp)2 + MeCp", "doubts": ["The total lacks Sc(MeCp)3 → ScH(MeCp)2 + cyclo[C(CH2)CHCHCHCH], which has no rate but may be faster."], "log10 of a ceiling on the calculated channels' forward rate per second at 200, 300 and 400 °C": {"ωB97M-V": [-8.9, -5.0, -1.7], "PBE0-D3(BJ)": [-5.7, -2.4, -0.1], "r²SCAN-D4": [-4.4, -1.4, 0.8], "ωB97M(2)": [-8.0, -4.4, -1.8], "CCSD(T)": [-7.2, -3.8, -1.3]}}, "AlH(CH3)2": {"fastest_at_400_°C": "AlH(CH3)2 → AlH(CH3) + CH3", "log10 of a ceiling on the calculated channels' forward rate per second at 200, 300 and 400 °C": {"ωB97M-V": [-20.9, -14.0, -9.5], "PBE0-D3(BJ)": [-19.9, -12.5, -7.8], "r²SCAN-D4": [-18.8, -11.5, -6.9], "ωB97M(2)": [-21.1, -13.9, -9.3], "CCSD(T)": [-20.2, -13.2, -8.7]}, "notes_on_the_results": {"doubts": ["The splitting of Al2H2(CH3)4 or Al3H3(CH3)6 isn't counted as decomposition. In ωB97M-V, under 0.1% of the formula units in 10 Pa are single AlH(CH3)2 at 100 °C, and 99.9% at 400 °C. The total lacks their reactions with each other, and the oligomers' own channels."]}}}}, "simulated_growth": {"about": "Simulated every 25 °C. Growth is the metal's atoms a nm² in the last cycle, and counts from 0.15. It's unlimited, as in chemical vapour deposition, if it's over 30 or if a dose of the precursor by itself still deposits over a quarter as much after 200 to 1,900 s of it, on the shared steps, which lack any traps or routes that this cycle's add. That deposit may then still be changing, by tenfold or more. What one reactant deposits otherwise is named at about that share, and etching is a net loss of the metal. Such rates assume an endless supply of gas. Self-limited growth needn't be saturated, since the cycle may clear the residues that stop a reactant by itself. A window is where growth is self-limited, the metal's share of the deposit is within 9 at.% of the film's, the precursor doesn't go on depositing with its residues, and no foreign solid is named. One is named only if it's favoured at the end of every dose (in unlimited growth, of the precursor's), among the elements and the incomplete set of compounds, nearly all binary, that were calculated. The face also has to hold over one atom a nm² of each of its foreign elements, even if only in whole ligands, so a solid may be favoured within a window too. Of several, the one that gains most for each of its atoms is named, though another may be more stable. All four functionals put every checked deposition from a halide, a carbonyl or RuO4 too far uphill, by about half of its enthalpy's mean size, so a lack of growth, or etching, may be false even where they agree.", "doubt": "Any metal from the precursor by itself grows at this compound face's rates, though it would soon cover the face, so such growth may be false. As the precursor lands, a ligand already lets go of much of its hold on the metal, so its binding includes that, and its first barriers aren't those of the whole molecule. Whether a search finds such a form is partly chance, and can make similar precursors' binding differ by over 2 eV. The precursor's carbon has no sink in the model's main runs, so any that stays shuts the face, and limits the growth by assumption. A lack of deposition by the precursor alone, or a window's upper end, is therefore no sign that it's stable. In the other limit, if its carbon can also become graphite with no barrier, which may be too easy, the precursor alone first goes on depositing at 375 °C in rev-vdW-DF2. Only bare C atoms and chains become graphite, so any other fragments can jam the face, and delay that by over 100 K.", "rev-vdW-DF2": {"outcomes": {"50 °C": "no growth of Al3Sc", "75 °C": "no growth of Al3Sc, with solid Al4C3 favoured", "100 °C": "no growth of Al3Sc, with solid C favoured; the co-reactant by itself, from the clean face, goes on depositing its own metal", "125 to 650 °C": "the cycles deposit an excess of the co-reactant's metal, with solid C favoured; the co-reactant by itself, from the clean face, goes on depositing its own metal"}, "°C": [100, 150, 200, 250, 300, 350, 400], "Sc in a cycle": [0, 0, 0, 0, 0, 0, 0], "Al in a cycle": [0.64, 25, 670, 8400, 61000, 240000, 510000], "Sc from the precursor alone, with no sink for its carbon": [0, 0, 0, 0, 0, 0.012, 0.015], "Sc from the precursor alone, if its residues can form solids, and its carbon graphite, with no barrier": [0, 0, 0, 0, 0, 0.064, 0.83], "atoms from AlH(CH3)2 alone, in one dose after a long exposure of the clean face": [0.54, 25, 650, 9200, 71000, 240000, 510000], "C left in broken ligands by its first dose": [1.8, 11, 13, 16, 17, 16, 13], "at_100_°C_where_the_cycles_give_no_growth": {"left_on_each_nm2": {"Al*": 14, "Al(CH3)*": 6.9, "CH2*": 3.5, "H*": 1.2}}}, "r²SCAN+rVV10": {"outcomes": {"50 to 75 °C": "no growth of Al3Sc", "100 °C": "no growth of Al3Sc, with solid Al4C3 favoured", "125 °C": "no growth of Al3Sc, with solid C favoured", "150 °C": "no growth of Al3Sc, with solid C favoured; the co-reactant by itself, from the clean face, goes on depositing its own metal", "175 to 650 °C": "the cycles deposit an excess of the co-reactant's metal, with solid C favoured; the co-reactant by itself, from the clean face, goes on depositing its own metal"}, "°C": [100, 150, 200, 250, 300, 350, 400], "Sc in a cycle": [0, 0, 0, 0, 0, 0, 0], "Al in a cycle": [0, 0.84, 20, 350, 4100, 35000, 200000], "Sc from the precursor alone, with no sink for its carbon": [0, 0, 0, 0, 0, 0, 0], "Sc from the precursor alone, if its residues can form solids, and its carbon graphite, with no barrier": [0, 0, 0, 0, 0, 0, 0], "atoms from AlH(CH3)2 alone, in one dose after a long exposure of the clean face": [0, 0.59, 20, 340, 4100, 35000, 210000], "C left in broken ligands by its first dose": [1.2, 5.5, 12, 15, 17, 16, 13], "at_150_°C_where_the_cycles_give_no_growth": {"left_on_each_nm2": {"Al*": 14, "Al(CH3)*": 7.7, "C2H2*": 1.8, "CH2*": 1.1}}}, "optB88-vdW": {"outcomes": {"50 °C": "no growth of Al3Sc", "75 °C": "no growth of Al3Sc, with solid Al4C3 favoured", "100 °C": "no growth of Al3Sc, with solid Al4C3 favoured; the co-reactant by itself, from the clean face, goes on depositing its own metal", "125 to 150 °C": "the cycles deposit an excess of the co-reactant's metal, with solid Al4C3 favoured; the co-reactant by itself, from the clean face, goes on depositing its own metal", "175 to 400 °C": "the cycles deposit an excess of the co-reactant's metal, with solid C favoured; the co-reactant by itself, from the clean face, goes on depositing its own metal", "425 to 650 °C": "the cycles deposit an excess of the co-reactant's metal, with solid C favoured; the co-reactant by itself, from the clean face, goes on depositing its own metal; the precursor by itself deposits more if its residues can form Sc2C3"}, "°C": [100, 150, 200, 250, 300, 350, 400], "Sc in a cycle": [0, 0, 0, 0, 0, 0, 0], "Al in a cycle": [0.63, 31, 750, 5500, 36000, 75000, 110000], "Sc from the precursor alone, with no sink for its carbon": [0, 0, 0, 0, 0, 0.014, 0.023], "the same if its residues can form solids": [0, 0, 0, 0, 0, 0.026, 0.12], "Sc from the precursor alone, if its residues can form solids, and its carbon graphite, with no barrier": [0, 0, 0, 0, 0, 0.046, 0.63], "atoms from AlH(CH3)2 alone, in one dose after a long exposure of the clean face": [0.61, 31, 680, 8500, 37000, 80000, 120000], "C left in broken ligands by its first dose": [1.7, 9.8, 13, 14, 15, 15, 12], "at_100_°C_where_the_cycles_give_no_growth": {"left_on_each_nm2": {"Al*": 14, "Al(CH3)*": 6.2, "CH2*": 4.4, "H*": 1.9}}}, "RPBE": {"outcomes": {"50 to 125 °C": "no growth of Al3Sc", "150 °C": "no growth of Al3Sc, with solid C favoured; the co-reactant by itself, from the clean face, goes on depositing its own metal", "175 to 650 °C": "the cycles deposit an excess of the co-reactant's metal, with solid C favoured; the co-reactant by itself, from the clean face, goes on depositing its own metal"}, "°C": [100, 150, 200, 250, 300, 350, 400], "Sc in a cycle": [0, 0, 0, 0, 0, 0, 0], "Al in a cycle": [0, 0.38, 11, 120, 1000, 2100, 3600], "Sc from the precursor alone, with no sink for its carbon": [0, 0, 0, 0, 0, 0, 0], "Sc from the precursor alone, if its residues can form solids, and its carbon graphite, with no barrier": [0, 0, 0, 0, 0, 0, 0], "atoms from AlH(CH3)2 alone, in one dose after a long exposure of the clean face": [0, 0.26, 11, 120, 1000, 2100, 3600], "C left in broken ligands by its first dose": [0, 0, 0, 0, 0, 0, 0], "at_150_°C_where_the_cycles_give_no_growth": {"left_on_each_nm2": {"Al*": 14, "Al(CH3)*": 6.7, "CH2*": 0.24}}}, "rev-vdW-DF2, if every adsorbate crowds every other": {"50 to 75 °C": "no growth of Al3Sc", "100 °C": "the cycles deposit an excess of the co-reactant's metal; the co-reactant by itself, from the clean face, goes on depositing its own metal", "125 to 175 °C": "the cycles deposit an excess of the co-reactant's metal, with solid Al4C3 favoured; the co-reactant by itself, from the clean face, goes on depositing its own metal", "200 to 375 °C": "the cycles deposit an excess of the co-reactant's metal, with solid C favoured; the co-reactant by itself, from the clean face, goes on depositing its own metal", "400 to 650 °C": "the cycles deposit an excess of the co-reactant's metal, with solid C favoured; the co-reactant by itself, from the clean face, goes on depositing its own metal; the precursor by itself deposits more if its residues can form Sc2C3"}}, "one_simulated_cycle": {"about": "Cycle 32 of rev-vdW-DF2's simulation at 400 °C, on each nm². Only the largest amounts are given.", "doses": [{"dose": "Sc(MeCp)3", "gases_given_off_less_taken_up": {"H2(g)": 0.39, "CH3(g)": 0.041, "Al(CH3)3(g)": 0.027}, "left_after_its_purge": {"Al*": 14, "cyclo[CCCHCHCH]*": 2.0, "C2*": 1.3, "CCHCHCC*": 1.1, "Al(CH3)*": 0.33, "C*": 0.2}, "change_in_solids": {"Al(s)": 0.1}}, {"dose": "AlH(CH3)2", "gases_given_off_less_taken_up": {"AlH(CH3)2(g)": -1500000, "Al(CH3)3(g)": 1000000, "H2(g)": 770000, "[AlH(CH3)2]2(g)": -4000, "CH3(g)": 260, "C2H2(g)": 190, "AlH2(CH3)(g)": 110}, "left_after_its_purge": {"Al*": 14, "cyclo[CCCHCHCH]*": 2.5, "C2*": 0.93, "CCHCHCC*": 0.8, "Al(CH3)*": 0.46, "C*": 0.18}, "change_in_solids": {"Al(s)": 510000}}]}, "simulated_window_up_to_400_°C": {"rev-vdW-DF2": "none", "r²SCAN+rVV10": "none", "optB88-vdW": "none", "RPBE": "none", "agreement": "No functional has one.", "rev-vdW-DF2, if every adsorbate crowds every other": "none"}}